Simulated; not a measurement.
{"formula": "MgAg12Al3", "space_group": "P4/mmm", "property": "plasma frequency and Fermi velocity", "method": {"name": "r²SCAN", "program": "The DFT code and BoltzTraP2 26.3.1", "known_error": "In our tests on 28 metals, its plasma frequencies missed the measured ones by 13% in the median and were mostly too high, most of all in the magnets Fe and FeSn, at 1.7 and 2.6 times the measured."}, "notes": ["BoltzTraP2 interpolated the bands from 8976 irreducible k-points. The sums over the Fermi surface are at 300 K, without spin–orbit coupling. The plasma frequency is Drude's, unscreened. All electrons are taken to have one mean free path λ, which isn't calculated. Correlations that make electrons heavier are left out."], "values": {"plasma_frequency_eV": 7.6, "rms_fermi_velocity_1e5_m_per_s": 11.4, "resistivity_times_mean_free_path_1e-16_ohm_m2": 10.1, "lowest_plasma_frequency_eV": 7.36, "highest_plasma_frequency_eV": 7.72, "resistivity_times_mean_free_path_along_best_axis_1e-16_ohm_m2": 9.68, "resistivity_times_mean_free_path_along_worst_axis_1e-16_ohm_m2": 11.1}, "structure": {"cell": {"a": 4.097, "c": 16.076}, "sites": [["Mg", "1a", 0, 0, 0], ["Ag", "1c", 0.5, 0.5, 0], ["Ag", "1d", 0.5, 0.5, 0.5], ["Ag", "2h", 0.5, 0.5, 0.2526], ["Ag", "4i", 0, 0.5, 0.129], ["Ag", "4i", 0, 0.5, 0.3762], ["Al", "1b", 0, 0, 0.5], ["Al", "2g", 0, 0, 0.2518]], "relaxed_in": "r²SCAN", "starting_structure": "a calculated one from the Alexandria database"}, "ground_state": {"method": "r²SCAN", "program": "dft", "energy_above_hull_meV_per_atom": 36, "magnetic_order": "none"}, "notes_on_the_results": {"notes": ["The plasma frequency is 7.72 eV in the ab plane and 7.36 along c, with a root mean square of 7.60. On their own k-mesh, these sums have 0.28 states per eV and atom at the Fermi level.", "The resistivity times λ is 9.68 × 10⁻¹⁶ Ω m² in the ab plane and 11.1 along c, with a harmonic mean of 10.1."]}, "run_times": {"this_property": ["r²SCAN single point with band energies, 35 runs (16 atoms, 196 k-points): from 17 s (bands at 40 k-points) to 79 s (bands at 561 k-points) on 16 vCPUs, summing to 29 min.", "BoltzTraP2, band interpolation and Boltzmann transport, 5 runs (16 atoms, 9 bands): from 15 s (40 irreducible k-points) to 37 s (1,248 irreducible k-points) on 4 vCPUs (AMD EPYC), summing to 2.1 min.", "BoltzTraP2, band interpolation and Boltzmann transport, 2 runs (16 atoms, 9 bands): 61 s (3,312 irreducible k-points) and 7.1 min (8,976 irreducible k-points) on 32 vCPUs.", "Together these used 12 vCPU-hours."]}}